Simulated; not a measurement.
{"series": "a proton that crosses the interface in a stack of nitrided SiO₂ on the polar faces of 4H-SiC", "what_changes": "the site", "about": "These values are gathered from the members' own records, and the series may have further members that aren't given here. A pair of members is compared in the methods that have both. The methods disagree on it if two put it in opposite orders, each by more than any stated margin, and it's otherwise too close to tell if one is within that margin. Signs are counted likewise. A percentage is null where the mean size is within the margin. Agreement between methods doesn't show that they're right.", "quantities": [{"quantity": "the barrier from the start, in eV", "methods_and_checks": ["Plane-wave PAW DFT, with waves that fade out about a cutoff of 510 eV and end at 561, the one k-point (¼, ¼, ¼) and 0.01 eV of Gaussian smearing. A learned potential proposed each route, and r²SCAN and HSE06 each relaxed its ends and its elastic band, unless a member's note says otherwise. The other hybrids are single points on HSE06's path, and the other functionals on r²SCAN's. Each member has its own lowest route, so the partner atoms can differ, as well as what the series changes. A route has a start and an end. Each is this route's own local minimum, with the reactants or the products side by side, and their lowest form can lie well under it. Against 10 measured activation energies of H₂'s reaction with dangling bonds and of the H's loss, with zero-point terms, HSE06 was 0.35 eV off on average (16% of their size). That missed our marks, but beat predicting no change between like cases. The others' mean misses were: HISS 0.36 eV (17%), r²SCAN 0.39 eV (18%). At the Si and Ge of a channel, its barriers counted from H₂ in the gas were on average 0.33 eV too low (21%), and its energies to free an H atom 0.48 eV too high (18%). Some of the measured barriers count from H₂ dissolved in the oxide, which could move that first error by 0.1 eV (6%) either way. Those are all in Si, SiGe, SiC or SiO₂, and no other material's, passivant's or step's energy was checked."], "members": [{"member": "one of the stack's own N atoms, at N187, 1.1 Å into the amorphous SiO₂ from interface 1, the Si face, (0001), of 4H-SiC under nitrided SiO₂", "note": "In r²SCAN another route's end, with the products placed otherwise, lies 0.78 eV under this one's, so the barrier from there is that much higher.", "HSE06": 0.44, "HISS": 0.57, "r²SCAN": 0.46}, {"member": "one of the stack's own N atoms, at N189, 1.2 Å into the amorphous SiO₂ from interface 1, the Si face, (0001), of 4H-SiC under nitrided SiO₂", "HSE06": 0.4, "HISS": 0.53, "r²SCAN": 0.4}, {"member": "one of the stack's own N atoms, at N9, 1.0 Å into the 4H-SiC from interface 2, the C face, (000-1), of 4H-SiC under nitrided SiO₂", "note": "In r²SCAN another route's start, with the reactants placed otherwise, lies 0.39 eV under this one's, so the barrier from there is that much higher.", "HSE06": 0.39, "HISS": 0.51, "r²SCAN": 0.47}, {"member": "one of the stack's own O atoms, at O222, 1.5 Å into the amorphous SiO₂ from interface 2, the C face, (000-1), of 4H-SiC under nitrided SiO₂", "HSE06": 0.52, "HISS": 0.62, "r²SCAN": 0.55}, {"member": "one of the stack's own O atoms, at O233, 0.6 Å into the amorphous SiO₂ from interface 2, the C face, (000-1), of 4H-SiC under nitrided SiO₂", "HSE06": 1.34, "HISS": 1.44, "r²SCAN": 1.32}, {"member": "one of the stack's own O atoms, at O237, 1.0 Å into the amorphous SiO₂ from interface 1, the Si face, (0001), of 4H-SiC under nitrided SiO₂", "HSE06": 0.68, "HISS": 0.81, "r²SCAN": 0.74}], "agreement": {"margin": 0.05, "all methods": {"on_each_member's_sign": {"agree": 6, "disagree": 0}, "on_each_pair's_order": {"agree": 11, "disagree": 0, "too_close_to_tell": 4}}, "HISS against HSE06": {"on_each_member's_sign": {"agree": 6, "disagree": 0}, "on_each_pair's_order": {"agree": 11, "disagree": 0, "too_close_to_tell": 4}, "mean_difference": 0.118, "mean_absolute_difference_as_percent_of_the_mean_size": 18.8, "mean_absolute_difference_in_changes_between_members_as_percent_of_their_mean_size": 4.4}, "r²SCAN against HSE06": {"on_each_member's_sign": {"agree": 6, "disagree": 0}, "on_each_pair's_order": {"agree": 12, "disagree": 0, "too_close_to_tell": 3}, "mean_difference": 0.0283, "mean_absolute_difference_as_percent_of_the_mean_size": 5.6, "mean_absolute_difference_in_changes_between_members_as_percent_of_their_mean_size": 12.2}}}, {"quantity": "the reverse barrier, in eV", "methods_and_checks": ["Plane-wave PAW DFT, with waves that fade out about a cutoff of 510 eV and end at 561, the one k-point (¼, ¼, ¼) and 0.01 eV of Gaussian smearing. A learned potential proposed each route, and r²SCAN and HSE06 each relaxed its ends and its elastic band, unless a member's note says otherwise. The other hybrids are single points on HSE06's path, and the other functionals on r²SCAN's. Each member has its own lowest route, so the partner atoms can differ, as well as what the series changes. A route has a start and an end. Each is this route's own local minimum, with the reactants or the products side by side, and their lowest form can lie well under it. Against 10 measured activation energies of H₂'s reaction with dangling bonds and of the H's loss, with zero-point terms, HSE06 was 0.35 eV off on average (16% of their size). That missed our marks, but beat predicting no change between like cases. The others' mean misses were: HISS 0.36 eV (17%), r²SCAN 0.39 eV (18%). At the Si and Ge of a channel, its barriers counted from H₂ in the gas were on average 0.33 eV too low (21%), and its energies to free an H atom 0.48 eV too high (18%). Some of the measured barriers count from H₂ dissolved in the oxide, which could move that first error by 0.1 eV (6%) either way. Those are all in Si, SiGe, SiC or SiO₂, and no other material's, passivant's or step's energy was checked."], "members": [{"member": "one of the stack's own N atoms, at N187, 1.1 Å into the amorphous SiO₂ from interface 1, the Si face, (0001), of 4H-SiC under nitrided SiO₂", "note": "In r²SCAN another route's end, with the products placed otherwise, lies 0.78 eV under this one's, so the barrier from there is that much higher.", "HSE06": 1.28, "HISS": 1.4, "r²SCAN": 1.22}, {"member": "one of the stack's own N atoms, at N189, 1.2 Å into the amorphous SiO₂ from interface 1, the Si face, (0001), of 4H-SiC under nitrided SiO₂", "HSE06": 2.24, "HISS": 2.41, "r²SCAN": 2.17}, {"member": "one of the stack's own N atoms, at N9, 1.0 Å into the 4H-SiC from interface 2, the C face, (000-1), of 4H-SiC under nitrided SiO₂", "note": "In r²SCAN another route's start, with the reactants placed otherwise, lies 0.39 eV under this one's, so the barrier from there is that much higher.", "HSE06": 0.87, "HISS": 0.96, "r²SCAN": 0.77}, {"member": "one of the stack's own O atoms, at O222, 1.5 Å into the amorphous SiO₂ from interface 2, the C face, (000-1), of 4H-SiC under nitrided SiO₂", "HSE06": 1.65, "HISS": 1.74, "r²SCAN": 1.63}, {"member": "one of the stack's own O atoms, at O233, 0.6 Å into the amorphous SiO₂ from interface 2, the C face, (000-1), of 4H-SiC under nitrided SiO₂", "HSE06": 2.33, "HISS": 2.48, "r²SCAN": 2.24}, {"member": "one of the stack's own O atoms, at O237, 1.0 Å into the amorphous SiO₂ from interface 1, the Si face, (0001), of 4H-SiC under nitrided SiO₂", "HSE06": 1.56, "HISS": 1.67, "r²SCAN": 1.52}], "agreement": {"margin": 0.05, "all methods": {"on_each_member's_sign": {"agree": 6, "disagree": 0}, "on_each_pair's_order": {"agree": 15, "disagree": 0}}, "HISS against HSE06": {"on_each_member's_sign": {"agree": 6, "disagree": 0}, "on_each_pair's_order": {"agree": 15, "disagree": 0}, "mean_difference": 0.122, "mean_absolute_difference_as_percent_of_the_mean_size": 7.4, "mean_absolute_difference_in_changes_between_members_as_percent_of_their_mean_size": 5.7}, "r²SCAN against HSE06": {"on_each_member's_sign": {"agree": 6, "disagree": 0}, "on_each_pair's_order": {"agree": 15, "disagree": 0}, "mean_difference": -0.0633, "mean_absolute_difference_as_percent_of_the_mean_size": 3.8, "mean_absolute_difference_in_changes_between_members_as_percent_of_their_mean_size": 5.5}}}, {"quantity": "the reaction energy, in eV", "methods_and_checks": ["Plane-wave PAW DFT, with waves that fade out about a cutoff of 510 eV and end at 561, the one k-point (¼, ¼, ¼) and 0.01 eV of Gaussian smearing. A learned potential proposed each route, and r²SCAN and HSE06 each relaxed its ends and its elastic band, unless a member's note says otherwise. The other hybrids are single points on HSE06's path, and the other functionals on r²SCAN's. Each member has its own lowest route, so the partner atoms can differ, as well as what the series changes. A route has a start and an end. Each is this route's own local minimum, with the reactants or the products side by side, and their lowest form can lie well under it. Against 10 measured activation energies of H₂'s reaction with dangling bonds and of the H's loss, with zero-point terms, HSE06 was 0.35 eV off on average (16% of their size). That missed our marks, but beat predicting no change between like cases. The others' mean misses were: HISS 0.36 eV (17%), r²SCAN 0.39 eV (18%). At the Si and Ge of a channel, its barriers counted from H₂ in the gas were on average 0.33 eV too low (21%), and its energies to free an H atom 0.48 eV too high (18%). Some of the measured barriers count from H₂ dissolved in the oxide, which could move that first error by 0.1 eV (6%) either way. Those are all in Si, SiGe, SiC or SiO₂, and no other material's, passivant's or step's energy was checked."], "members": [{"member": "one of the stack's own N atoms, at N187, 1.1 Å into the amorphous SiO₂ from interface 1, the Si face, (0001), of 4H-SiC under nitrided SiO₂", "note": "In r²SCAN another route's end, with the products placed otherwise, lies 0.78 eV under this one's, so the barrier from there is that much higher.", "HSE06": -0.85, "HISS": -0.83, "r²SCAN": -0.75}, {"member": "one of the stack's own N atoms, at N189, 1.2 Å into the amorphous SiO₂ from interface 1, the Si face, (0001), of 4H-SiC under nitrided SiO₂", "HSE06": -1.85, "HISS": -1.88, "r²SCAN": -1.77}, {"member": "one of the stack's own N atoms, at N9, 1.0 Å into the 4H-SiC from interface 2, the C face, (000-1), of 4H-SiC under nitrided SiO₂", "note": "In r²SCAN another route's start, with the reactants placed otherwise, lies 0.39 eV under this one's, so the barrier from there is that much higher.", "HSE06": -0.48, "HISS": -0.45, "r²SCAN": -0.3}, {"member": "one of the stack's own O atoms, at O222, 1.5 Å into the amorphous SiO₂ from interface 2, the C face, (000-1), of 4H-SiC under nitrided SiO₂", "HSE06": -1.13, "HISS": -1.12, "r²SCAN": -1.07}, {"member": "one of the stack's own O atoms, at O233, 0.6 Å into the amorphous SiO₂ from interface 2, the C face, (000-1), of 4H-SiC under nitrided SiO₂", "HSE06": -0.99, "HISS": -1.04, "r²SCAN": -0.92}, {"member": "one of the stack's own O atoms, at O237, 1.0 Å into the amorphous SiO₂ from interface 1, the Si face, (0001), of 4H-SiC under nitrided SiO₂", "HSE06": -0.88, "HISS": -0.86, "r²SCAN": -0.77}], "agreement": {"margin": 0.05, "all methods": {"on_each_member's_sign": {"agree": 6, "disagree": 0}, "on_each_pair's_order": {"agree": 14, "disagree": 0, "too_close_to_tell": 1}}, "HISS against HSE06": {"on_each_member's_sign": {"agree": 6, "disagree": 0}, "on_each_pair's_order": {"agree": 14, "disagree": 0, "too_close_to_tell": 1}, "mean_difference": 0.0, "mean_absolute_difference_as_percent_of_the_mean_size": 2.6, "mean_absolute_difference_in_changes_between_members_as_percent_of_their_mean_size": 7.2}, "r²SCAN against HSE06": {"on_each_member's_sign": {"agree": 6, "disagree": 0}, "on_each_pair's_order": {"agree": 14, "disagree": 0, "too_close_to_tell": 1}, "mean_difference": 0.1, "mean_absolute_difference_as_percent_of_the_mean_size": 9.7, "mean_absolute_difference_in_changes_between_members_as_percent_of_their_mean_size": 9.5}}}]}